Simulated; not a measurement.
{"film": "amorphous InGaZnO₄ (cooled at 270 K/ps)", "defect": "one N in place of an O", "series": "N atoms in place of O in amorphous InGaZnO₄ (cooled at 270 K/ps), from site to site", "method": "Plane-wave PAW DFT in our DFT code, at the one k-point (¼, ¼, ¼) and at the film's own fixed lattice. r²SCAN found the structures, with the middle of a smooth cutoff at 330 eV in the searches and then at 540 eV. HSE06, DD-PBE0 and HISS are single points at those structures, at 510 eV. DD-PBE0 has 1/ε∞ = 0.279 of exact exchange, by the film's calculated ε∞, and HISS is a double range-separated hybrid. An even number of electrons was relaxed without spin, and then tested for a lower magnetic state in r²SCAN, but not in the hybrids. \"HSE06, relaxed\" is no single point, but has each structure converged again in HSE06. At each charge DFT relaxed starting structures about the site. Where a first round of those gave a form of the wanted sort, with an even number of electrons, a learned potential proposed more. The lowest form of that sort was taken, which needn't be the lowest in the cell. Where hops were searched, it then settled, step by step, into any lower minimum that it reaches with its charge kept, either over less than 0.2 eV or, if that minimum is no hop away, by a way no higher than its lowest hop. The film wasn't annealed about it. At −1 it's the ion N³⁻ at the chosen O's site, or within 2.5 Å of it. At 0 that N has one hole, and at +1 it's bonded to a neighbouring O, wherever the two then lie. A lone N with two holes, or one that is bonded to several O, wasn't searched. A single hole counts as trapped if two atoms have at least 0.45 of its spin in r²SCAN, by Hirshfeld's moments. r²SCAN tends to spread a hole, and to distort the film too little about it. It may find none where a hybrid would, and the hybrids' single points may bind one too weakly. That, or a missed form, would make the correlation energy U too low. A formation energy has the Fermi level at the same method's conduction edge, counts N from ½N₂ and O from ½O₂ at rest, and has Kumagai and Oba's correction for a charge's images. A level (q/q′) is the Fermi level at which those charges' lowest forms tie. Unless they say otherwise, levels are counted from the same method's conduction edge in the perfect cell, with its atoms at rest, so a positive one is in the band. The valence edge is that cell's highest filled level, and a level under it means that the holes would rather be in the band. Two charges' forms may lie at different places, and what is calculated from both then includes the energy of that move. The edges are from a 2×2×2 mesh through Γ. Electrons that spread over more than a quarter of the atoms are the band's, and give no value. Atoms' charges and spins, lengths and harmonic wavenumbers are r²SCAN's, the last with all but the defect's own atoms held. A free energy adds the ideal gases, those atoms' modes and an O₂'s spin states, less the chosen O's three modes for each O of the film that those atoms include or replace, and no other change in the film's vibrations or edges. To see whether the glass itself had relaxed, each of r²SCAN's forms was undone and relaxed, which can miss a gain. A form one hop away wasn't, and may include one. It's the end of a hop that was recorded, and others may end lower. In, Ga and Zn count as bonded to O, F or N within 2.65, 2.35 and 2.5 Å, and to Cl within 0.35 more. Two anions are bonded within 2.1 Å, or 2.3 with Cl. A metal's count of O leaves out an added O₂. Its bond to O is broken or made if it passes that length by 0.15 Å on both sides. Coordinates are in Å from the middle of the defect's anions, or from the O that has most of a lone hole, as are a form's distances to the chosen site and to other forms. The film's change leaves out any atom that is added or taken out, with its bonds.", "film's_making": "The film is modelled by 8 cubic, periodic and stoichiometric cells of 168 atoms, with no surface and no hydrogen of their own. A learned potential cooled each from a melt, at 270 K/ps from 1,900 to 700 K, at no pressure. r²SCAN relaxed the cells to zero pressure, though a cube keeps a shear stress of about 1 GPa, and aged them: it put a vacancy (neutral, and +2) or a proton at each O, or a hydride beside each metal atom, relaxed, undid that and relaxed again, and kept any form that was over 0.04 eV lower with no O–O or metal–metal bond. A wider search can still find lower ones. A sputtered or ALD film isn't made so, and its structure may differ.", "known_errors": "At 30 sites of ten such defects in three compositions, r²SCAN's search was repeated with up to twice the starts and other random shakes. Of their 55 forms, 51 kept their energy within 0.05 eV. The other four differed by 0.3 to 0.5 eV (20 to 35% of r²SCAN's mean gap), two each way, so a search can miss a lower form. In cells four times as large, relaxed again in r²SCAN at the lower cutoff and with no new search, 55 formation energies moved by 0.13 eV, and 39 levels by 0.12 (root mean squares; both about 9% of that gap). Those of charged added O, of two holes and of two trapped electrons moved by up to 0.5. At the same structures, 16 r²SCAN levels differed in VASP by 0.04 eV, and 47 formation energies by 0.08 (root mean squares; 3 and 6% of that gap). From each method's conduction edge, 27 two-electron levels of added O, and of N, F or Cl in an O's place, lay on average 0.60 eV higher in r²SCAN than in the RPA with G₀W₀'s edge, and 0.42 higher in HSE06 (20 and 14% of G₀W₀'s gap). DD-PBE0's and HISS's differed from the RPA's by 2 and 4% of it (root mean squares).", "lab_check": "No energy or level of this defect in an amorphous film was compared with a measurement, so those and their trends with composition are unchecked. In crystals, the enthalpies of making Zn₃N₂, GaN and InN from their metals' oxides and N₂, with O₂ given off, were compared with measured ones, at 298 K and with r²SCAN's harmonic modes. HSE06's were 8% too low (0.39 eV for each N; a root mean square), which misses our bar of 0.2 eV, DD-PBE0's 8%, r²SCAN's 6% and HISS's 3%. HSE06's changes between metals were off by 22% of the measured changes, within our bar of 50%. In crystalline ZnO, the (0/−1) level's depth under the conduction edge was compared with a measured optical threshold. HSE06's was 45% too shallow (0.95 eV), which misses our bar of 0.3 eV, r²SCAN's 72%, DD-PBE0's 30% and HISS's 27%, though a threshold can overstate a level's depth. There HSE06 puts most of the neutral form's hole on N, as is observed. The level's change between oxides is unchecked. HSE06's gap of amorphous InGaZnO₄ is 21% under measured ones, and DD-PBE0's and HISS's are 8 to 9% over.", "cell": {"atoms": "In24 Ga24 Zn24 O96", "side_Å": 13.06, "film's_density_g/cm³": 5.75}, "site": "cell 1, site 118 (In2GaZn), an O that was chosen at random, apart from its cell's others", "that_O_in_the_perfect_film": {"its_metals_(and_how_many_O_each_has)": "Ga at 1.83 Å (4 O), Zn at 2.02 Å (4 O), In at 2.14 Å (5 O), In at 2.21 Å (6 O)", "Bader_charge_e": -1.29, "electron's_potential_energy_over_the_mean_at_O_eV": -0.36, "atoms_within_3.5_Å_of_it_xyz": "O 0.00 0.00 0.00; Ga -1.00 0.44 -1.47; Zn 2.01 0.00 -0.06; In -0.68 0.97 1.78; In -0.24 -2.13 0.56; O -1.35 -1.05 2.09; O 1.94 -1.76 0.89; O 1.94 0.11 -2.02; O -0.96 2.68 0.47; O -2.71 0.64 -0.85; O -1.00 -0.89 -2.77; O 0.64 -2.69 -1.41; O 1.20 1.03 2.70; O -0.76 1.71 -2.80; O -2.10 -2.67 -0.39; O 3.00 1.61 0.47"}, "cell's_gap_eV": {"r²SCAN": 1.52, "HSE06": 2.63, "DD-PBE0": 3.61, "HISS": 3.57, "HSE06, relaxed": 2.67}, "calculated_static_permittivity_in_the_correction": 12.3, "charges": [{"charge": "+1", "starting_structures": "33, of which 3 shared their charge with a band, or had no bond to hold it", "it_is": "N bonded to an O", "bonds": ["O–N at 1.542 Å"], "its_anions": [{"atom": "O", "its_metals_(and_how_many_O_each_has)": "In at 2.20 Å (5 O), In at 2.55 Å (6 O)", "Bader_charge_e": -0.89}, {"atom": "N", "its_metals_(and_how_many_O_each_has)": "Ga at 1.92 Å (3 O), Zn at 2.05 Å (3 O), In at 2.11 Å (3 O)", "Bader_charge_e": -0.92}], "from_the_chosen_site_Å": 1.85, "film's_change": {"furthest_move": "O by 0.49 Å"}, "atoms_within_3.5_Å_xyz": "O -0.30 0.71 -0.02; N 0.30 -0.71 0.02; Ga -0.56 -1.32 -1.58; In -0.18 -1.07 2.05; In -2.48 0.51 0.05; Zn 2.23 -1.41 -0.07; O -2.32 -1.26 -1.02; O -0.41 -0.05 -2.95; Ga 0.02 1.65 -2.50; O 1.77 1.51 -1.94; In -0.50 3.20 0.50; O 1.76 -0.79 2.79; O -2.76 -0.22 2.01; O 2.26 -1.63 -2.03; O -1.02 2.92 -1.53", "its_own_atoms'_wavenumbers_cm⁻¹": [731, 671, 507, 396, 275, 165], "highest_filled_Kohn–Sham_level,_where_it's_over_the_valence_edge_and_lies_at_the_defect,_from_the_conduction_edge_eV": {"HSE06, relaxed": -2.4}, "formation_energy_eV": {"r²SCAN": 6.14, "HSE06": 6.28, "DD-PBE0": 6.76, "HISS": 7.0, "HSE06, relaxed": 6.28}, "of_which_the_images'_correction_in_r²SCAN_eV": 0.13, "to_add_for_a_free_energy_eV": {"against": "1 bar of N₂ and 0.2 bar of O₂", "100 °C": -0.12}}, {"charge": "0", "starting_structures": "7, of which 1 shared their charge with a band, or had no bond to hold it", "its_anions": [{"atom": "N", "its_metals_(and_how_many_O_each_has)": "Ga at 1.85 Å (3 O), Zn at 2.01 Å (3 O), In at 2.17 Å (4 O), In at 2.18 Å (5 O)", "Bader_charge_e": -1.26, "spin": 0.54}], "atoms_with_at_least_0.1_of_the_hole's_spin": [{"atom": "N", "its_metals_(and_how_many_O_each_has)": "Ga at 1.85 Å (3 O), Zn at 2.01 Å (3 O), In at 2.17 Å (4 O), In at 2.18 Å (5 O)", "Bader_charge_e": -1.26, "spin": 0.54, "is_the_defect's_own_atom": true}, {"atom": "O", "its_metals_(and_how_many_O_each_has)": "Ga at 1.85 Å (4 O), Zn at 1.97 Å (3 O), In at 2.16 Å (6 O)", "Bader_charge_e": -1.25, "spin": 0.13, "from_the_first_Å": 2.68, "is_the_defect's_own_atom": false}], "from_the_chosen_site_Å": 0.05, "film's_change": {"furthest_move": "O by 0.11 Å"}, "atoms_within_3.5_Å_xyz": "N 0.00 0.00 0.00; Ga -1.02 0.46 -1.48; Zn 2.01 0.04 0.05; In -0.62 1.03 1.80; In -0.24 -2.10 0.56; O 1.87 0.15 -1.91; O -1.34 -0.99 2.12; O 1.98 -1.74 0.91; O -2.73 0.68 -0.85; O -0.96 2.74 0.51; O -1.03 -0.86 -2.79; O 0.65 -2.70 -1.42; O 1.23 1.09 2.78; O -0.80 1.75 -2.81; O -2.11 -2.65 -0.38; O 3.01 1.64 0.53", "formation_energy_eV": {"r²SCAN": 4.89, "HSE06": 5.07, "DD-PBE0": 5.11, "HISS": 5.26, "HSE06, relaxed": 5.05}}, {"charge": "−1", "starting_structures": "24", "it_is": "a nitride ion", "its_anions": [{"atom": "N", "its_metals_(and_how_many_O_each_has)": "Ga at 1.82 Å (3 O), Zn at 1.93 Å (3 O), In at 2.08 Å (4 O), In at 2.14 Å (5 O)", "Bader_charge_e": -1.54}], "from_the_chosen_site_Å": 0.04, "film's_change": {"furthest_move": "O by 0.16 Å"}, "atoms_within_3.5_Å_xyz": "N 0.00 0.00 0.00; Ga -1.05 0.42 -1.43; Zn 1.93 0.04 -0.09; In -0.64 0.95 1.73; In -0.27 -2.06 0.53; O -1.43 -1.07 2.13; O 1.97 -1.80 0.87; O 2.06 0.08 -2.09; O -0.98 2.77 0.45; O -2.80 0.64 -0.88; O -1.04 -0.89 -2.79; O 0.62 -2.74 -1.46; O 1.21 1.02 2.76; O -0.87 1.71 -2.80; O 3.00 1.61 0.47; O -2.14 -2.68 -0.42", "its_own_atoms'_wavenumbers_cm⁻¹": [757, 625, 525], "highest_filled_Kohn–Sham_level,_where_it's_over_the_valence_edge_and_lies_at_the_defect,_from_the_conduction_edge_eV": {"r²SCAN": -0.79, "HSE06": -1.74, "DD-PBE0": -2.68, "HISS": -2.5, "HSE06, relaxed": -1.8}, "formation_energy_eV": {"r²SCAN": 4.1, "HSE06": 3.83, "DD-PBE0": 3.44, "HISS": 3.63, "HSE06, relaxed": 3.79}, "of_which_the_images'_correction_in_r²SCAN_eV": 0.13, "to_add_for_a_free_energy_eV": {"against": "1 bar of N₂ and 0.2 bar of O₂", "100 °C": -0.05}}], "between_the_charges'_forms_in_r²SCAN_Å": {"+1 and 0": 1.9, "+1 and −1": 1.9, "0 and −1": 0.1}, "levels_from_the_conduction_edge_eV": {"(+1/−1)": {"r²SCAN": -1.02, "HSE06": -1.23, "DD-PBE0": -1.66, "HISS": -1.69, "HSE06, relaxed": -1.24}, "(+1/0)": {"r²SCAN": -1.25, "HSE06": -1.21, "DD-PBE0": -1.65, "HISS": -1.74, "HSE06, relaxed": -1.23}, "(0/−1)": {"r²SCAN": -0.79, "HSE06": -1.24, "DD-PBE0": -1.67, "HISS": -1.63, "HSE06, relaxed": -1.26}}, "those_levels_over_the_valence_edge_eV": {"(+1/−1)": {"r²SCAN": 0.49, "HSE06": 1.4, "DD-PBE0": 1.95, "HISS": 1.88, "HSE06, relaxed": 1.43}, "(+1/0)": {"r²SCAN": 0.26, "HSE06": 1.41, "DD-PBE0": 1.96, "HISS": 1.83, "HSE06, relaxed": 1.45}, "(0/−1)": {"r²SCAN": 0.73, "HSE06": 1.39, "DD-PBE0": 1.94, "HISS": 1.93, "HSE06, relaxed": 1.42}}, "correlation_energy_U,_the_second_electron's_level_less_the_first's_eV": {"r²SCAN": 0.46, "HSE06": -0.03, "DD-PBE0": -0.02, "HISS": 0.11, "HSE06, relaxed": -0.03}, "stablest_of_these_charges_at_the_conduction_edge,_before_any_hop": {"r²SCAN": "−1", "HSE06": "−1", "DD-PBE0": "−1", "HISS": "−1", "HSE06, relaxed": "−1"}, "those_methods_agree_on_it": true, "formation_energy_of_this_site's_bare_vacancy,_before_any_settling_elsewhere,_by_charge_eV": {"+2": {"r²SCAN": 4.02, "HSE06": 4.37, "DD-PBE0": 5.28, "HISS": 5.6, "HSE06, relaxed": 4.4}, "0": {"r²SCAN": 4.2, "HSE06": 3.98, "DD-PBE0": 4.06, "HISS": 4.48, "HSE06, relaxed": 3.97}}, "energy_of_filling_it_from_½N₂,_with_electrons_at_the_conduction_edge_eV": {"from charge 0 to −1": {"r²SCAN": -0.11, "HSE06": -0.15, "DD-PBE0": -0.62, "HISS": -0.85, "HSE06, relaxed": -0.18}, "from charge +2 to −1": {"r²SCAN": 0.08, "HSE06": -0.54, "DD-PBE0": -1.85, "HISS": -1.97, "HSE06, relaxed": -0.61}}, "note_on_the_runs": "A run of rough relaxations has up to four, with the time of all and the steps of the longest.", "run_times": ["rough r²SCAN relaxations of a search, in our DFT code, 26 runs (168 atoms): 74 to 961 s each on 4 vCPUs (AMD EPYC, Intel Xeon).", "relaxations with a learned potential, and not DFT, 2 runs (168 atoms): 5 to 6 s each on one shared H100.", "r²SCAN relaxation and single point, in our DFT code, 3 runs (168 atoms): 210 to 814 s each on 8 vCPUs (AMD EPYC, Intel Xeon).", "single points in HSE06, DD-PBE0, HISS, with the search for lower states, in our DFT code, 3 runs (168 atoms): 49 to 118 s each on one H100.", "HSE06 relaxation and single point, in our DFT code, 3 runs (168 atoms): 26 to 55 s each on one H100.", "r²SCAN force constants by finite differences, in our DFT code, 3 runs (168 atoms): 214 to 1,284 s each on 8 vCPUs (AMD EPYC, Intel Xeon).", "the molecule N₂ in each method, with its modes, in our DFT code (2 atoms): 132 s on 8 vCPUs (AMD EPYC).", "the molecule O₂ in each method, in our DFT code (2 atoms): 69 s on one H200.", "rough r²SCAN relaxations of a search, in our DFT code (168 atoms): 43 s on 8 vCPUs (AMD EPYC).", "r²SCAN relaxation and single point, in our DFT code (168 atoms): 14 s on one H100.", "single points in HSE06, DD-PBE0, HISS, with the search for lower states, in our DFT code (168 atoms): 38 s on one H200.", "HSE06 relaxation and single point, in our DFT code (168 atoms): 26 s on one H200.", "single points in r²SCAN, HSE06, DD-PBE0, HISS, with the search for lower states, in our DFT code (168 atoms): 129 s on one H100.", "single points in HSE06, with the search for lower states, in our DFT code (168 atoms): 36 s on one H200."]}